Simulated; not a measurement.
{"material": "amorphous Si₆₅Sr₁₈Mg₁₇ oxynitride with 10% N", "family": "silicate, aluminate and oxynitride glasses", "design": {"Al": 0, "Mg": 17, "Sr": 18, "La": 0, "Y": 0, "Sc": 0, "Ta": 0, "Ti": 0, "nitrogen": 10}, "nominal_atomic_percent": {"Si": 25.28, "Sr": 7.0, "Mg": 6.61, "O": 55.0, "N": 6.11}, "method": "A learned potential (a NEP fitted to r²SCAN) cooled 16 melts of about 400 atoms from 3948 K at 7 K/ps in LAMMPS. Anions were kept from pairing in the melts, and any percentage of N in the name is of the anions. The densities and neighbours are the potential's, at 300 K, over the 16 that stayed amorphous. The mean coordination counts the anions around a cation, which lie within 2.7 Å of Mg, 2.1 Å of Si and 3.3 Å of Sr, or 0.1 Å more for nitrogen. The neighbours are counted in the same way. The rest are means over small cells, which the potential quenched faster. r²SCAN in the DFT code relaxed the atoms without spin, in a cell whose volume the potential had set, and HSE06 was run on the result. A gap lies between a cell's highest filled and lowest empty levels at Γ, so tail and defect states count. The formation energy is from the elements' crystals and O₂ and N₂ molecules, with no correction. The quench is many orders of magnitude faster than any real melt's, and the glass has no hydrogen or pores, so a deposited film may be denser or lighter. This composition may crystallise, unmix or lose nitrogen when it is really melted.", "check_against_measurements": {"summary": "This method's density was compared with 56 measurements on bulk silicate, aluminate and oxynitride glasses, of which 23 were new after the potential's last refit. It was 4% low on average and 11% low at worst, in the only glass with Ta, and a change between two glasses was off by 3.7% (root mean square). Only one glass had Ti, and every one with nitrogen also had Mg, Sr, Sc, Y or La. The number density is the same quantity over the known mean mass, so it has the same errors. No deposited film was compared, and nor was any gap, formation energy or coordination number.", "properties": {"density": {"bar": "met", "least_change_taken_as_resolved": "8%"}, "number density": {"bar": "met", "least_change_taken_as_resolved": "8%"}}}, "density_g_per_cm3": {"mean": 2.939, "standard_error": 0.007}, "atoms_per_nm3": {"mean": 72.237, "standard_error": 0.174}, "mean_coordination": {"mean": 4.654, "standard_error": 0.007}, "formation_energy_ev_per_atom": {"mean": -2.798, "standard_error": 0.021}, "r2scan_gap_ev": {"mean": 3.646, "standard_error": 0.136}, "hse06_gap_ev": {"mean": 4.582, "standard_error": 0.151}, "each_glass_density_g_per_cm3": [2.908, 2.996, 2.936, 2.955, 2.93, 2.948, 2.936, 2.941, 2.874, 2.945, 2.944, 2.966, 2.925, 2.969, 2.919, 2.928], "neighbours": {"Mg": {"O": {"number": 4.211, "distance_angstrom": 2.071}, "N": {"number": 0.41, "distance_angstrom": 2.193}}, "Si": {"O": {"number": 3.442, "distance_angstrom": 1.641}, "N": {"number": 0.562, "distance_angstrom": 1.706}}, "Sr": {"O": {"number": 6.46, "distance_angstrom": 2.7}, "N": {"number": 0.567, "distance_angstrom": 2.805}}}, "small_cells": {"asked": 6, "relaxed": 6, "with_hse06": 6, "whose_relaxation_ended_early": 0, "with_crystalline_order": 0}, "run_times": ["a learned potential's quench at 7 K/ps in LAMMPS, 4 melts to a run, 4 runs (396 to 399 atoms): 3,921 to 5,937 s each on 4 vCPUs (AMD EPYC).", "a learned potential's quench of 6 small cells in LAMMPS (77 atoms): 370 s on 4 vCPUs (AMD EPYC).", "r²SCAN relaxation, 6 runs (75 to 82 atoms): 22 to 45 s each on 16 vCPUs (AMD EPYC, Intel Xeon).", "r²SCAN single point, 6 runs (75 to 82 atoms): 6 to 12 s each on 16 vCPUs (AMD EPYC, Intel Xeon).", "HSE06 single point, 6 runs (75 to 82 atoms): 16 to 22 s each on 16 vCPUs (AMD EPYC, Intel Xeon)."]}